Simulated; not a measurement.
{"formula": "Pt4B", "space_group": "P4/nmm", "property": "optical response and colour of a metal", "method": {"name": "r²SCAN", "program": "our DFT code", "known_error": "In our tests on 21 metals, its reflectance near 633 nm missed the measured one by 4 percentage points in the median, but by 19 to 28 in copper, TiN and AuAl₂, and in an earlier test by 38 in VN."}, "notes": ["The spectrum is that of independent particles, without local fields or spin–orbit coupling. The free electrons' damping isn't calculated, but taken as 0.1 eV. The transitions between bands are smeared by 0.1 eV, and their lifetimes, which would smooth peaks and dips, are left out.", "A reflectance is a flat surface's at normal incidence, and the colour is that of its mirror reflection in daylight. They and ε are means over polarisations. The film is free-standing and has that mean ε, and the sunlight is AM1.5G. The sphere is far smaller than the wavelength, and a value for a range is a mean over photon energy.", "The lowest plasmon is taken as the first energy at which ε₁ rises through zero with an ε₂ under 2, or under 5 if that zero is sharp."], "structure": {"origin_choice": 2, "cell": {"a": 3.815, "c": 9.567}, "sites": [["Pt", "2a", 0.75, 0.25, 0], ["Pt", "2c", 0.25, 0.25, 0.4953], ["Pt", "4f", 0.75, 0.25, 0.2774], ["B", "2c", 0.25, 0.25, 0.1442]], "relaxed_in": "r²SCAN", "starting_structure": "a calculated one from the Open Quantum Materials Database"}, "values": {"unscreened_plasma_energy_of_free_electrons_eV": 6.35, "least_unscreened_plasma_energy_over_polarisations_eV": 3.77, "polarisation_of_plasmon_and_onset": "across c", "lowest_plasmon_eV": null, "interband_onset_eV": null, "reflectance_percent": {"450 nm": 58, "550 nm": 62, "633 nm": 68, "650 nm": 68}, "permittivity_at_633_nm": {"ε1": -12, "ε2": 20}, "interband_ε2": {"0.5 eV": 112, "0.75 eV": 56, "1 eV": 40, "1.25 eV": 32, "1.5 eV": 25, "2 eV": 19, "3 eV": 12, "5 eV": 8.4}, "plasmonic_quality_−ε1/ε2_at_633_nm": 0.6, "colour_CIELAB": {"L*": 83, "a*": 2, "b*": 5, "C*": 5}, "sunlight_absorbed_by_an_opaque_piece_percent": 29, "daylight_through_a_10_nm_film_percent": 23, "width_of_hyperbolic_range_eV": 0.0, "absorption_of_a_small_sphere_in_water_um2_per_um3": {"400 to 700 nm": 16, "700 to 1350 nm": 2.9}, "mean_interband_ε2_from_800_to_2500_nm": 47}, "ground_state": {"method": "r²SCAN", "program": "our DFT code", "energy_above_hull_meV_per_atom": 61, "magnetic_order": "none"}, "repeats": [{"of": "a metal's optical spectrum", "report": ["Where the record gives no value, any figure that this repeat has for it isn't a value either.", "Optical spectrum by independent particles, in VASP with r²SCAN, on the structure that r²SCAN relaxed in our DFT code, without local fields or spin–orbit coupling. It takes from our DFT code what the highest bands add to ε₁. The free electrons' damping isn't calculated, but taken as 0.1 eV. VASP smears the transitions by 0.19 eV, against 0.1 in our DFT code, so more of the lowest ones' absorption can show at 0.5 eV. VASP's usual k-meshes left some of the spectrum's values unsettled, so they are all from a denser run.", "The free electrons' plasma energy is 6.07 eV (6.9 across c and 3.7 along c). The plasmon is given for light polarised across c, where the crystal conducts best. That polarisation's ε₁ first rises through zero at 7.80 eV, but with an ε₂ of 3.9 that is too damped to count as a plasmon. With such a loss a zero counts only if its width is under a fifth of its energy, and this one's width is 3.70 eV. That polarisation has no plasmon up to 24 eV.", "The transitions between bands give a mean ε₂ of 124 at 0.5 eV, 41 at 1 eV, 19 at 2 eV, 12 at 3 eV and 8.3 at 5 eV. For light polarised across c, their ε₂ is already over 1 at 0.3 eV, the lowest energy that is looked at, so no onset is given.", "At 633 nm (1.96 eV) the mean ε is −11 + 20i, so that −ε₁/ε₂ is 0.54, and a flat surface reflects 66%, as a mean over polarisations. By axis it reflects 67% across c and 64% along c, a contrast of 3 points.", "It reflects 57% at 450 nm, 62% at 550 nm and 67% at 650 nm. In daylight that is a lightness L* of 83, with a* = 2 (red is positive and green negative) and b* = 5 (yellow is positive and blue negative), for a chroma of 5.", "An opaque piece absorbs 30% of sunlight (AM1.5G), and a free film 10 nm thick, with its ε averaged over directions, would pass 23% of daylight.", "A sphere of it in water, far smaller than the wavelength, has a cross-section for absorption, in μm² for each μm³, of 16 from 400 to 700 nm and 3.1 from 700 to 1350 nm, as means over photon energy. It has no strong, clear peak between 0.5 and 5 eV, but rises to 63 by 5 eV. The sphere's plasmon needs ε₁ near −3.5 and a small ε₂.", "From 800 to 2500 nm the transitions between bands give a mean ε₂ of 49. Within that range their ε₂ is 124 at 0.5 eV, 61 at 0.75 eV, 41 at 1 eV, 32 at 1.25 eV and 25 at 1.5 eV.", "From 3.21 eV to 3.82 eV, ε₁ is negative for one polarisation and positive for another, and that is the widest of several such stretches. But to count as hyperbolic it has to be larger in size than ε₂ in both, and no such range is 0.05 eV wide. Within that stretch it comes nearest at 3.44 eV, where ε is −2.9 + 11i across c and 0.89 + 13i along c.", "These values are from the mean of the spectra on several k-meshes, whose plasma energies are 6.0, 6.0 and 6.2 eV."]}], "notes_on_the_results": {"notes": ["The free electrons' plasma energy is 6.35 eV (7.3 across c and 3.8 along c). The plasmon is given for light polarised across c, where the crystal conducts best. That polarisation's ε₁ first rises through zero at 7.83 eV, but with an ε₂ of 3.9 that is too damped to count as a plasmon. With such a loss a zero counts only if its width is under a fifth of its energy, and this one's width is 3.63 eV. That polarisation has no plasmon up to 24 eV.", "For light polarised across c, the ε₂ of the transitions between bands is already over 1 at 0.3 eV, the lowest energy that is looked at, so no onset is given.", "At 633 nm, depending on the polarisation, it reflects 69% across c and 65% along c, a contrast of 3 points by the unrounded values.", "The absorption of a small sphere of it in water has no strong, clear peak between 0.5 and 5 eV, but rises to 62 μm² per μm³ by 5 eV. The sphere's plasmon needs ε₁ near −3.5 and a small ε₂.", "From 3.25 eV to 3.90 eV, ε₁ is negative for one polarisation and positive for another, and that is the widest of several such stretches. But to count as hyperbolic it has to be larger in size than ε₂ in both, and no such range is 0.05 eV wide. Within that stretch it comes nearest at 3.44 eV, where ε is −3.3 + 11i across c and 1.7 + 13i along c.", "The remaining notes are on the crystal's structure and ground state.", "Another structure of this formula, one from our own calculations in space group Pmma, lies 44 meV per atom below the crystal."]}, "run_times": {"this_property": ["Our DFT code, r²SCAN single point with independent-particle optics (10 atoms, 432 k-points, 84 empty bands): 27 min on 4 vCPUs (AMD EPYC)."]}}